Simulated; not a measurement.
{"formula": "C14H10N2O5Zn", "space_group": "P2/c", "property": "band gap", "method": {"name": "HSE06, without phonons or spin–orbit coupling, but for the values that name the coupling", "program": "dft", "known_error": "In our tests on 150 semiconductors to which it gave 1 to 4 eV, HSE06 missed the measured gap by 0.3 eV on average, and was up to about 1 eV too narrow in ionic ones."}, "notes": ["Coordinates of k are in the reciprocal axes of the conventional cell."], "values": {"band_gap_eV": 2.87, "gap_type": "direct", "valence_top_at": "zone-boundary point k = (0.5, 0, 0)", "conduction_bottom_at": "zone-boundary point k = (0.5, 0, 0)", "least_direct_gap_eV": 2.87, "band_gap_with_spin_orbit_eV": 2.87}, "structure": {"cell": {"a": 14.438, "b": 6.375, "c": 6.872, "beta": 92.32}, "sites": [["N", "4g", 0.4602, 0.0347, 0.4785], ["H", "4g", 0.0286, 0.4076, 0.8481], ["H", "4g", 0.1754, 0.4722, 0.0578], ["H", "4g", 0.2904, 0.1204, 0.3953], ["H", "4g", 0.3341, 0.3927, 0.634], ["H", "4g", 0.4701, 0.3734, 0.099], ["Zn", "2e", 0, 0.1887, 0.25], ["C", "4g", 0.128, 0.0842, 0.9281], ["C", "4g", 0.2228, 0.1681, 0.9701], ["C", "4g", 0.2354, 0.3731, 0.038], ["C", "4g", 0.2994, 0.0389, 0.9474], ["C", "4g", 0.3244, 0.448, 0.0819], ["C", "4g", 0.3882, 0.1128, 0.9957], ["C", "4g", 0.4006, 0.3191, 0.0622], ["O", "2e", 0, 0.4971, 0.25], ["O", "4g", 0.0579, 0.1939, 0.9668], ["O", "4g", 0.1213, 0.097, 0.3537]], "relaxed_in": "r²SCAN+rVV10", "starting_structure": "a measured one from the Crystallography Open Database"}, "ground_state": {"method": "r²SCAN+rVV10", "program": "dft", "energy_above_hull_meV_per_atom": 231, "band_gap_eV": 1.95, "magnetic_order": "none"}, "notes_on_the_results": {"notes": ["Spin–orbit coupling doesn't change the gap in r²SCAN on this structure, and so is taken not to change HSE06's."]}, "run_times": {"this_property": ["HSE06 single point with band energies (64 atoms, 18 k-points, bands at 8 k-points): 35 s on 32 vCPUs (AMD EPYC).", "r²SCAN single point, 2 runs (64 atoms): 8 s (18 k-points) and 19 s (60 k-points) on 16 vCPUs (AMD EPYC).", "r²SCAN single point with band energies, 2 runs (64 atoms, 18 k-points): 12 s (bands at 15 k-points) and 26 s (bands at 58 k-points) on 16 vCPUs (AMD EPYC).", "r²SCAN+SOC single point with band energies (64 atoms, 18 k-points, with a search for the band edges over many further k-points): 35 s on 16 vCPUs (AMD EPYC).", "Together these used 45 vCPU-minutes.", "Of these, the runs added for a study of the band edges with spin–orbit coupling (methods run: r²SCAN, r²SCAN+SOC) used 27 vCPU-minutes.", "A calculation may also rest on runs that weren't added for it."]}}